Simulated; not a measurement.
{"formula": "CsSnI3", "space_group": "Pnma", "property": "relaxed structure and ground state", "method": {"name": "vdW-DF-cx", "program": "VASP 6.6.1", "in_general": "The crystal is relaxed with density functional theory in VASP, a plane-wave PAW code, using vdW-DF-cx, a nonlocal van der Waals functional, with spin. DFT starts from a learned potential's guess (PET-MAD or PET-OMat) where that lies near the starting structure, and from the starting structure too where the guess goes far. A few collinear magnetic orders are tried wherever a moment survives, and the relaxation keeps the starting symmetry unless such an order lowers it. All this is at 0 K, for perfectly ordered crystals, without zero-point energy, spin–orbit coupling or a Hubbard U. VASP gives the energies, forces and stresses, and our own optimiser moves the atoms and the cell, with the stress corrected for the finite cutoff.", "caveats": ["Spin–orbit coupling, which is left out, may narrow this gap. In our tests on 207 iodides, pooled over methods from PBE and r²SCAN to hybrids and G₀W₀, it took 0.2 eV off the gap in the median, and up to 0.5.", "Two forms have this group. This is the yellow one, and the black perovskite is calculated apart."]}, "values": {"volume_Å3_per_atom": 42.76, "density_g_per_cm3": 4.91, "formation_energy_eV_per_atom": -0.975, "band_gap_eV": 1.99, "least_direct_gap_eV": 2.06, "magnetic_order": "none"}, "structure": {"cell": {"a": 10.361, "b": 4.685, "c": 17.616}, "sites": [["Cs", "4c", 0.0835, 0.25, 0.1703], ["Sn", "4c", 0.3434, 0.25, 0.9394], ["I", "4c", 0.2038, 0.25, 0.7894], ["I", "4c", 0.3371, 0.25, 0.4997], ["I", "4c", 0.4658, 0.25, 0.1161]], "relaxed_in": "vdW-DF-cx", "starting_structure": "a measured one from the Crystallography Open Database", "before_relaxation": {"space_group": "Pnma", "cell": {"a": 10.349, "b": 4.763, "c": 17.684}, "sites": [["Cs", "4c", 0.0862, 0.25, 0.1696], ["Sn", "4c", 0.343, 0.25, 0.937], ["I", "4c", 0.204, 0.25, 0.7913], ["I", "4c", 0.3334, 0.25, 0.4993], ["I", "4c", 0.4694, 0.25, 0.1182]]}}, "measured": ["Measured at 300 K: a = 10.349 Å, b = 4.763 Å and c = 17.684 Å (Chung et al., Journal of the American Chemical Society, 2012; COD 4117956). The relaxed volume is 1.9% smaller. In the measured cell, the relaxed fractional coordinates put every atom within 0.06 Å of its measured place."], "notes_on_the_results": {"notes": ["Relaxed CsSnI₃: space group Pnma, 20 atoms in the primitive cell, 42.76 Å³ per atom, 4.91 g/cm³", "Neighbours: Cs has 9 I at 3.84 to 4.08 Å. Sn has 6 I at 3.01 to 3.36 Å [SnI₆ octahedron, uneven bonds, angles 85 to 95°]. I1 has 1 Sn at 3.01 Å and 4 Cs (2 at 3.84 and 2 at 3.85 Å). I2 has 2 Sn at 3.18 Å (95° apart) and 3 Cs (2 at 3.90 and 1 at 3.94 Å). I3 has 3 Sn (2 at 3.22 and 1 at 3.36 Å) and 2 Cs at 3.96 and 4.08 Å.", "Formation energy: −0.975 eV per atom, from bcc Cs (space group Im-3m), white Sn (space group I4_1/amd; vdW-DF-cx puts this form 56 meV per atom lower than grey Sn) and solid I₂ (space group Cmce).", "Magnetism: no moments survive from a start with parallel spins.", "Band gap (vdW-DF-cx): 1.99 eV, indirect, from a point near k = (0, 0.17, 0) to the zone-boundary point k = (0.5, 0, 0.5). The least direct gap is 2.06 eV, at a point near k = (0.4, 0, 0). Spin–orbit coupling, which is left out, may narrow this gap. In our tests on 207 iodides, pooled over methods from PBE and r²SCAN to hybrids and G₀W₀, it took 0.2 eV off the gap in the median, and up to 0.5. Here k is in the reciprocal axes of the conventional cell."]}, "run_times": {"this_calculation": ["VASP, vdW-DF-cx single point (20 atoms, 6 k-points, spin-polarised, light settings): 88 s on 32 vCPUs (Intel Xeon).", "The learned potential PET-OMat, finite-difference Hessian to precondition DFT's relaxation, 2 runs (20 atoms): 9 to 14 s each on 4 vCPUs (Intel Xeon).", "VASP, vdW-DF-cx relaxation, 2 runs (20 atoms): 7.2 min (6 k-points, 4 steps) and 9.3 min (30 k-points, 3 steps) on 32 vCPUs (AMD EPYC).", "VASP, vdW-DF-cx single point with band energies (20 atoms, 12 k-points, bands at 65 k-points): 10 min on 32 vCPUs (AMD EPYC).", "Together these used 15 vCPU-hours."]}}